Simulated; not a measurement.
{"formula": "Ba2NdNbO6", "space_group": "Fm-3m", "property": "refractive index and optical absorption", "method": {"name": "r²SCAN by independent particles, moved to HSE06's gap, without excitons, local fields, phonons or spin–orbit coupling", "program": "our DFT code"}, "notes": ["The 4f electrons of Nd are held in the core, so every transition from or to them is missing, and the real crystal can absorb light below these onsets.", "The onsets share the error of HSE06's gap. In our tests on 35 oxides of early transition metals to which it gave over 4 eV, HSE06's gap was always wider than the measured one, mostly an edge of absorption, by 1.0 eV on average.", "The remaining notes are on the crystal's structure and ground state.", "A real form can lie above another if it is made at high pressure or temperature. DFT can also misrank two forms, as r²SCAN puts rutile above anatase, and hcp Co above bcc.", "Nd is calculated as trivalent, with its 4f electrons held in the core, so their moment and levels are left out. Its PAW file is pslibrary's, regenerated with an added f projector that was set by agreement with VASP.", "The gap in r²SCAN is usually too narrow, but the 4f levels that are left out, above all Pr's and Tb's, can really lie inside a wide gap, and make the real one narrower still."], "caution": "The crystal's structure or ground state is in some doubt; see the notes after the results.", "structure": {"cell": {"a": 8.631}, "sites": [["Ba", "8c", 0.25, 0.25, 0.25], ["Nd", "4a", 0, 0, 0], ["Nb", "4b", 0.5, 0.5, 0.5], ["O", "24e", 0.2691, 0, 0]], "relaxed_in": "r²SCAN", "starting_structure": "a calculated one from the Materials Project"}, "values": {"refractive_index_at_long_wavelengths": 2.05, "electronic_permittivity": 4.22, "refractive_index_at_589_nm": 2.1, "abbe_number": 30, "onset_of_direct_absorption_at_1_per_μm_eV": 4.63, "onset_above_band_gap_eV": 0.18, "onset_of_direct_absorption_at_10_per_μm_eV": 5.41, "direct_absorption_at_589_nm_per_μm": 0, "efficiency_of_an_ideal_solar_cell_0.5_μm_thick_by_direct_absorption_percent": 0.0}, "ground_state": {"method": "r²SCAN", "program": "our DFT code", "energy_above_hull_meV_per_atom": 17, "magnetic_order_without_4f_moments": "none"}, "notes_on_the_results": {"notes": ["Every transition is moved up by 0.94 eV, which makes the least direct gap 4.45 eV, as in HSE06. That is also its band gap.", "The transition across r²SCAN's least direct gap, at Γ, is forbidden or nearly so: its Kane energy 2|p|²/m is under 0.01 eV. The first transition at that point whose mean Kane energy is 1 eV or more lies 0.17 eV higher.", "Up to 11 eV, the mean ε₂, smoothed by 0.1 eV, has peaks of 7.0 at 6.3 eV, 5.2 at 7.4 eV, 5.0 at 9.3 eV and 6.0 at 10.3 eV.", "The remaining notes are on the crystal's structure and ground state.", "The crystal lies 17 meV per atom above another structure of this formula, a measured one (COD 1528499) in space group C2/m."], "on_the_method": {"known_error": "We have no test with 4f electrons held in the core, and in our tests on 54 other crystals with direct gaps over 1.2 eV, it missed the refractive index measured below the gap by 3% on average."}}, "run_times": {"this_property": ["Our DFT code, HSE06 single point with band energies (10 atoms, 3×3×3 k-mesh, bands at 4 k-points): 29 s on 16 vCPUs (AMD EPYC).", "Our DFT code, r²SCAN single point with independent-particle optics, 2 runs (10 atoms, 5×5×5 k-mesh): 8 s (1 k-point for the optics, 39 empty bands) and 77 s (54 empty bands, k·p interpolation between the k-points) on 4 vCPUs.", "Together these used 13 vCPU-minutes."]}}